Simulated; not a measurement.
{"property": "XPS core-level shifts at a defect", "host": "wurtzite GaN", "formula": "GaN", "space_group": "P6_3mc", "defect": "F on a site of N next to S on a site of N", "symbol": "F_N–S_N(+1)", "charge": 1, "series": ["Core-level shifts of F in wurtzite GaN", "Core-level shifts of S in wurtzite GaN", "Core-level shifts of the host's atoms around a guest on a site of N next to S on a site of N in wurtzite GaN"], "method": "Every value is calculated by DFT, and not measured, in the plane-wave PAW program VASP 6.6.1. The cell has 156 sites, on a lattice from r²SCAN in our DFT code, with one mean-value k-point, a cutoff of 410 eV, a finer grid for the density than usual and the PAW files F, Ga_d_GW, N and S_GW. The start is the lowest state of this charge in an earlier search of many sites, shapes and spins, in r²SCAN and HSE06. Its relaxation is in the meta-GGA r²SCAN, as a closed shell. That state's bonds, charges and core levels are used to choose at most three atoms, within 5.5 Å of the defect. On that structure, r²SCAN, the screened hybrid HSE06 and the GGA PBEsol give each one's binding energy as the difference of two total energies (ΔSCF), without and with a whole core hole. Its electron leaves the cell, the valence electrons relax, and the atoms and the other core electrons are held. The hole has no spin, and there is no spin–orbit coupling. Such an energy holds a constant of the PAW file, so only its shift is given, from a reference in the same supercell. Our own code aligns each cell with the perfect one by its far atoms' core levels, and takes out the potential of a charged defect's images, as Kumagai and Oba's point charges (Phys. Rev. B 89, 195205) in the crystal's calculated static permittivity. Bader charges are from critic2, with the smooth valence density summed in the whole density's basins, so they can differ from all-electron ones. The warm-ups start from neutral atoms' density, which in a charged cell draws a harmless warning from VASP's mixer (BRMIX).", "definitions": "A positive shift is to a higher binding energy. It's that between two peaks of one sample, with one Fermi level, in the limit of few defects. A defect that moves the Fermi level also moves all the peaks together, which isn't counted. A charged defect's own potential is counted, with no screening by free carriers or by a nearby defect of the other sign. The initial-state part is from the Kohn–Sham core level in the ground state, and the screening part is the rest, which is negative where the electrons screen the hole better than at the reference. The final state is the one that an SCF with a closed shell reached, and there are no satellites, widths or intensities. Few atoms lie beside a dilute defect, so a shift doesn't show that its peak could be seen. A small v is a vacancy.", "lab_check": "This method missed its lab check, whose mark was a mean miss of 25%. On 36 shifts of a host's atom with one or two known bonds changed, r²SCAN's mean miss was 0.63 eV, or 56% of the measured shifts' mean size (59% in HSE06 and 52% in PBEsol). Of the 34 that were measured at 0.3 eV or more, it gave 33 the right sign and 1 almost no shift, but it gave the smaller shift of Si–H in silicon the wrong sign. All are lines of O, C, Si, Ge or As, so no metal's line was checked, and none was measured at a lone defect in a bulk crystal. They are of the same bond at a surface, at an interface or in a film, where its strain, screening and charge differ. Our shift was too large in 13 of the 14 where our defect was charged (mostly O–H), and too small in 15 of the 22 where it was neutral. On 6 shifts between two forms of a guest, mostly in heavily doped or implanted samples, r²SCAN's mean miss was 2.55 eV (89%), with every sign right. Most of that miss is from two shifts in SiO₂ between forms of opposite charge, which it made about 2.5 times too large.", "known_error": "In our tests in r²SCAN, a cell about twice as large moved 35 shifts at 16 charged defects by a mean 0.02 eV (1.5% of their mean size) and at most 0.08, and 12 shifts at 6 neutral ones by a mean 0.04 eV (6%) and at most 0.15, at a deep defect in silicon. A cutoff of 600 eV with harder PAW files for the light elements moved 20 shifts by a mean 0.01 eV (0.7%). Like atoms' core levels in the perfect cells differ by up to 0.04 eV, and mostly by under 0.01, so a shift of under 0.1 eV means little. Searching 61 defects again, with three times the random moves, found a lower state at 7 of their 183 stable charges (4%).", "notes": ["In our tests on a few gas molecules, the frozen core of this PAW file for S made S 2p shifts about 6% larger than all-electron ΔSCF's in PySCF."], "lines": [{"line": "F 1s", "atom": "F1", "which": "the defect's own F", "neighbours_in_r²SCAN": "3 Ga at 1.92 to 2.41 Å", "Bader_charge_in_r²SCAN_e": -0.84, "against": "the line of F_N(+2) in the same crystal", "shift_eV": {"r²SCAN": -1.38, "HSE06": -1.45, "PBEsol": -1.28}, "agreement_between_methods": "The three methods agree on the sign. They span 0.17 eV, or 12% of their mean size.", "parts_in_r²SCAN_eV": {"initial_state": -1.7, "screening": 0.32}, "alignment_and_images_included_in_r²SCAN_eV": -0.26, "reference_sites_in_r²SCAN": [{"neighbours": "4 Ga at 2.19 to 2.28 Å", "Bader_charge_e": -0.83}]}, {"line": "S 2p", "atom": "S2", "which": "the defect's own S", "neighbours_in_r²SCAN": "4 Ga at 2.26 to 2.38 Å", "Bader_charge_in_r²SCAN_e": -1.01, "against": "the line of S_N(+1) in the same crystal", "shift_eV": {"r²SCAN": -0.17, "HSE06": -0.18, "PBEsol": -0.17}, "agreement_between_methods": "The three methods agree on the sign. They span 0.01 eV, or 6% of their mean size.", "parts_in_r²SCAN_eV": {"initial_state": -0.1, "screening": -0.07}, "alignment_and_images_included_in_r²SCAN_eV": -0.01, "reference_sites_in_r²SCAN": [{"neighbours": "4 Ga at 2.25 to 2.27 Å", "Bader_charge_e": -1.02}]}, {"line": "Ga 2p", "atom": "Ga8", "which": "the Ga whose bonds the defect changes most, or one of several such, which is on or near a site of its own, 2.4 Å from the nearest part of the defect", "neighbours_in_r²SCAN": "2 N at 1.96 Å, 1 S at 2.38 Å, 1 F at 2.41 Å and 1 Ga at 2.49 Å", "Bader_charge_in_r²SCAN_e": 1.03, "against": "the line of Ga in the perfect crystal", "shift_eV": {"r²SCAN": 0.17, "HSE06": 0.17, "PBEsol": 0.17}, "agreement_between_methods": "The three methods agree on the sign. They span 0.00 eV, or 0% of their mean size.", "parts_in_r²SCAN_eV": {"initial_state": 0.56, "screening": -0.39}, "alignment_and_images_included_in_r²SCAN_eV": 0.39, "reference_sites_in_r²SCAN": [{"neighbours": "4 N at 1.95 Å", "Bader_charge_e": 1.61}]}], "structure_in_r²SCAN": {"shape": "One F lies 0.84 Å from a 4-fold site of N, with 3 Ga at 1.92 to 2.41 Å. One S lies on a 4-fold site of N, with 4 Ga at 2.26 to 2.38 Å. Those two atoms are 2.96 Å apart. Of the host's other atoms, these have drawn together: Ga–Ga from 3.18 to 2.49 Å.", "largest_force_eV_per_Å": 0.03, "triplet_above_the_closed_shell_at_this_structure_and_k_point_eV": 2.42, "nearest_and_most_shifted_atoms": {"columns": "atom, x, y and z (Å from the defect's middle), Bader charge (e), and initial-state shift (eV; F 1s, Ga 2p, N 1s and S 2p) from its own site in the perfect crystal, or for one of the defect's own atoms from its reference", "rows": ["F1 -1.023 -1.037 -0.265 -0.84 -1.70", "S2 1.023 1.038 0.265 -1.01 -0.10", "Ga3 -2.388 -0.431 0.935 +1.67 +0.92", "Ga4 -0.589 -1.477 -2.092 +1.68 +0.85", "Ga5 -0.748 2.264 0.955 +1.55 +0.82", "Ga6 1.048 1.236 -1.994 +1.56 +0.80", "Ga7 2.831 2.242 0.960 +1.55 +0.77", "Ga8 0.993 -1.212 1.047 +1.03 +0.56", "N9 -2.205 -0.547 -2.487 -1.60 +0.30", "Ga10 -0.368 -3.299 0.951 +1.21 +0.25", "N11 -2.245 1.327 0.212 -1.60 +0.49", "N12 -3.779 -1.494 0.212 -1.61 +0.43", "Ga13 -2.165 1.258 -1.757 +1.63 +0.45", "N14 1.071 -0.625 -2.453 -1.61 +0.54", "Ga15 -3.739 -1.499 -1.752 +1.62 +0.34", "N16 1.065 -0.627 2.920 -1.60 +0.16", "N17 -2.128 -0.593 2.818 -1.60 +0.66"]}, "references": {"F_N(+2)": "One F lies on a 4-fold site of N, with 4 Ga at 2.19 to 2.28 Å.", "S_N(+1)": "One S lies on a 4-fold site of N, with 4 Ga at 2.25 to 2.27 Å."}, "primitive_cell_Å": ["3.1839 0.0000 0.0000", "-1.5920 2.7574 0.0000", "0.0000 0.0000 5.1846"], "supercell_matrix": [[3, -1, 1], [-2, -3, 2], [1, -2, -2]], "nearest_image_Å": 12.6}, "run_times": ["r²SCAN relaxation in VASP, with core levels and a triplet's single point, 3 runs (156 atoms): 1,129 to 1,492 s each on 16 vCPUs (AMD EPYC).", "r²SCAN relaxation of the perfect cell in VASP, with core levels (156 atoms): 701 s on 16 vCPUs (AMD EPYC).", "r²SCAN single point in VASP, and its Bader charges in critic2, 4 runs (156 atoms): 393 to 791 s each on 16 vCPUs (AMD EPYC, Intel Xeon).", "r²SCAN single points without a core hole and with each, in VASP, from a semilocal warm-up, 5 runs (156 atoms): 970 to 1,720 s each on 16 vCPUs (AMD EPYC).", "HSE06 single point without a core hole, in VASP, from a semilocal warm-up, 4 runs (156 atoms): 2,850 to 3,532 s each on 16 vCPUs (AMD EPYC, Intel Xeon).", "HSE06 single point with a core hole, in VASP, from a semilocal warm-up, 7 runs (156 atoms): 1,786 to 3,754 s each on 16 vCPUs (AMD EPYC, Intel Xeon).", "PBEsol single points without a core hole and with each, in VASP, from a semilocal warm-up, 5 runs (156 atoms): 486 to 1,077 s each on 16 vCPUs (AMD EPYC).", "PBEsol single point without a core hole, in VASP, from a semilocal warm-up (156 atoms): 181 s on 16 vCPUs (Intel Xeon)."]}